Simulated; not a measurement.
{"formula": "Co2ZnGe", "space_group": "P4/mmm", "property": "magnetic ground state among collinear orders", "method": {"name": "r²SCAN", "program": "dft", "known_error": "On metals of V to Ni other than oxides and halides in our tests, it told rightly whether a magnet has a net moment or is an antiferromagnet in 82 of 96, made strong magnets' net moments 14% too large on average, and gave moments to 13 of 22 that have no magnetic order. Its competing phases and elements may have used any of our builds. Put on one zero, their energies agreed within 0.13 meV per atom in nine of ten, but about one magnetic run in fifty ended in another state."}, "notes": ["The moments are spins alone, and a site's is that within a sphere whose radius is about 0.4 of its atom's shortest bond.", "r²SCAN puts the magnetic metals Cr, Fe and Co too low in energy beside many of their compounds, so one that has been made can seem unstable, most of all where that element is among its competing phases.", "Plain r²SCAN's moments in the antiferromagnetic metals that we tested were about right where the measured ones are large, but 1 to 2 μB too high where those are about 2 μB or less. Plain r²SCAN also gives moments, small or large, to many metals that have no magnetic order."], "caution": "Some of these results are doubtful; see the notes after them.", "values": {"magnetic_order": "antiferromagnetic", "kind_of_order_is_decided_in_this_method": true, "net_moment_μB_per_formula_unit": 0.0, "site_moments_μB": {"Co": [0.81, -0.81]}, "list_of_orders": [{"order": "the ground state's order (spins opposed in half of the Co–Co pairs at 2.84 Å, none at 2.87 Å, all at 4.01 Å and half at 4.04 Å)", "energy_meV_per_magnetic_atom": -31}, {"order": "spins opposed in none of the Co–Co pairs at 2.84 Å, all at 2.87 Å, none at 4.01 Å and all at 4.04 Å", "energy_meV_per_magnetic_atom": -22}, {"order": "spins opposed in all of the Co–Co pairs at 2.84 Å, none at 2.87 Å, none at 4.01 Å and all at 4.04 Å", "energy_meV_per_magnetic_atom": -22}, {"order": "spins opposed in half of the Co–Co pairs at 2.84 Å, all at 2.87 Å, all at 4.01 Å and half at 4.04 Å", "energy_meV_per_magnetic_atom": -10.1}, {"order": "parallel spins (0.6 μB on Co)", "energy_meV_per_magnetic_atom": 0}]}, "structure": {"cell": {"a": 3.998, "c": 2.901}, "sites": [["Co", "2e", 0, 0.5, 0.5], ["Zn", "1a", 0, 0, 0], ["Ge", "1c", 0.5, 0.5, 0]], "relaxed_in": "r²SCAN", "starting_structure": "a calculated one from the Open Quantum Materials Database"}, "ground_state": {"method": "r²SCAN", "program": "dft", "energy_above_hull_meV_per_atom": 78}, "notes_on_the_results": {"notes": ["By their coarse meshes of k-points, the list's energies can be several meV off.", "Another structure of this formula, one from the Materials Project in space group Fm-3m, lies 27 meV per atom below the crystal.", "Spins are opposed in half of the Co–Co pairs at 2.83 Å and in none at 2.90 Å. The spins form alternating (110) layers, 2.8 Å apart.", "This is the lowest state found from ten collinear starts. The list's distances and energies, per Co, are from rougher runs with fewer k-points, on the structure relaxed from parallel spins. With the two compared states relaxed and with the full k-points, this state lies 38 meV per Co below parallel spins. The list leaves out further states, from −6.9 up.", "In its magnetic order, a distortion strains the crystal by up to 1.5%, which is averaged out in the structure that is given."]}}